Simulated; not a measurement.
{"formula": "K2AuO2", "space_group": "I4/mmm", "property": "a calculation that gave no result", "of": {"calculation": "magnetocrystalline anisotropy", "settings": {"functional": "r2SCAN", "self-consistent": false}}, "method": {"name": "magnetocrystalline anisotropy, for the crystal as relaxed in r²SCAN", "program": "dft"}, "notes": ["The remaining notes are on the crystal's structure and ground state.", "Where the moments lie on non-metals, the gap in r²SCAN can be far narrower than a hybrid functional's.", "r²SCAN can choose the wrong magnetic order, or give one to a crystal that really has none."], "caution": "The crystal's structure or ground state is in some doubt; see the notes after the results.", "structure": {"cell": {"a": 3.931, "c": 13.433}, "sites": [["K", "4e", 0, 0, 0.3426], ["Au", "2a", 0, 0, 0], ["O", "4e", 0, 0, 0.1428]], "relaxed_in": "r²SCAN", "starting_structure": "a calculated one, made by putting other elements into a structure from the Materials Project or the Crystallography Open Database and relaxing it with the learned potential PET-OMat"}, "ground_state": {"method": "r²SCAN", "program": "dft", "energy_above_hull_meV_per_atom": 36, "magnetic_order": "antiferromagnetic"}, "notes_on_the_results": {"notes": ["The anisotropy is not settled, since spin–orbit coupling cants the spins or mixes the levels too strongly for second variation to hold. Second variation gives K = −4.09 MJ/m³, which isn't given as a value. Spin–orbit coupling is added to the collinear state by second variation. In r²SCAN the spin moments within atomic spheres are Au ±0.23, O ±0.33 μB. The magnetic atoms are taken to be those of Au. Without spin–orbit coupling, and on a rough k-mesh, the gap is about 0.2 eV. The finest k-mesh has 576 points, with 120 empty bands and a smearing of 0.05 eV.", "The remaining notes are on the crystal's structure and ground state.", "A distortion to a lower symmetry strains the crystal by up to 2.4%, which is averaged out in the structure that is given."]}, "run_times": {"this_calculation": ["r²SCAN single point with force-theorem magnetic anisotropy (10 atoms, 72 k-points, spin-polarised): 88 s on 4 vCPUs (Intel Xeon).", "r²SCAN single point with force-theorem magnetic anisotropy (10 atoms, 72 k-points, 576-point k-mesh for the non-self-consistent bands, spin-polarised): 1.9 min on 16 vCPUs (Intel Xeon).", "pymatgen, Ewald sums of magnetic dipoles: 1 s on 4 vCPUs (AMD EPYC).", "Together these used 36 vCPU-minutes."]}}